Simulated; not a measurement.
{"formula": "Mg2Pd3", "space_group": "P4/mmm", "property": "orbital make-up of the electronic states", "method": {"name": "r²SCAN, with Löwdin's projections of the states", "program": "our DFT code", "known_error": "In our tests on 61 crystals, our DFT code and VASP agreed within 0.05 eV on a centre and 1 point on a share nine times in ten, but another choice of orbitals often changes a share by 10 to 60% of itself, and typically moves a centre by 0.1 eV, or by 0.3 for an early metal's d and 0.7 for a metal's p."}, "notes": ["Our DFT code projects the states on free atoms' orbitals, made orthogonal by Löwdin's method, and our own script averages over energy, so counts and shares are approximate.", "A shell's centre is the mean energy of the middle 80% of its filled states, over all its element's atoms, and its marks are the means around their 10% and 90% points. Its count includes its share of the bonds, so a formally empty shell has one too.", "Energies are from the Fermi level, and states are counted down to −12 eV. A shell may have gaps between its marks, so its centre is a mean and needn't be a level. Weight in a distant band can pull a mark far out, and the centre too.", "Densities of states are of both spins, and are converged to about 5%, except beside narrow peaks and in dips. Those at the Fermi level are averaged over about 0.1 eV, so beside a steep edge they take in its tail."], "caution": "Some of these results are doubtful; see the notes after them.", "values": {"filled_shells": {"Pd 4d": {"electrons_per_atom": 9.6, "centre_eV": -2.89, "lower_mark_eV": -4.3, "upper_mark_eV": -1.0}}, "states_at_the_fermi_level_per_eV_per_atom": 0.34, "mean_states_per_eV_per_atom_in_ranges_from_the_fermi_level": {"−1.5 to 0 eV": 0.75, "−0.3 to 0 eV": 0.42, "0 to 0.3 eV": 0.31, "0 to 1.5 eV": 0.31}, "shares_at_the_fermi_level_percent": {"Pd 4d": 43, "the rest": 57}, "states_at_the_fermi_level_per_eV_per_atom_of_its_element": {"Pd 4d": 0.25}}, "structure": {"cell": {"a": 3.187, "c": 15.287}, "sites": [["Mg", "2g", 0, 0, 0.1935], ["Mg", "2g", 0, 0, 0.3989], ["Pd", "1a", 0, 0, 0], ["Pd", "1d", 0.5, 0.5, 0.5], ["Pd", "2h", 0.5, 0.5, 0.1026], ["Pd", "2h", 0.5, 0.5, 0.2988]], "relaxed_in": "r²SCAN", "starting_structure": "a calculated one from the Alexandria database"}, "ground_state": {"method": "r²SCAN", "program": "our DFT code", "energy_above_hull_meV_per_atom": 57, "magnetic_order": "none"}, "notes_on_the_results": {"notes": ["Within 1.5 eV of the Fermi level the density of states, per eV and atom and averaged over about 0.1 eV, is highest (0.99) at −0.75 eV. Within 1.5 eV of the Fermi level it is lowest (0.28) at +0.30 eV.", "The rest of the states lies in shells that aren't named, such as most elements' outer s, or in no orbital, as between the atoms. At the Fermi level it is so large that the named shells are a poor description. Most metals' empty p shells aren't projected on, so their neighbours' counts and shares take in part of that weight.", "The remaining notes are on the crystal's structure and ground state.", "The crystal lies 57 meV per atom above another structure of this formula, one built by analogy with a form of Mg₄PdAu₅, in space group C2/m."]}, "run_times": {"this_property": ["Our DFT code, r²SCAN single point with density of states (10 atoms, 363 k-points, 2,205-point k-mesh for the density of states): 26 s on 16 vCPUs (Intel Xeon)."]}}